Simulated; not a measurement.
{"formula": "CsAgBr2", "space_group": "P4/nmm", "property": "Bader charges", "method": {"name": "r²SCAN+rVV10, with Bader's analysis of the density", "program": "our DFT code", "known_error": "In our tests on over 100 crystals, our DFT code's and VASP's mean charges of an element differed by 0.01 e in the median, and by about 0.3 e at most, in perchlorates, where our DFT code's match a calculation with all the electrons."}, "notes": ["Sites are numbered by element in the order of the structure's list, and are given only where an element's atoms differ by 0.05 e or more.", "A Bader charge is not an oxidation state: in a salt it's usually smaller, and in an alloy it also counts how the atoms share the space.", "Our own script averages the atoms' charges, and gives any maximum of the density on a bond between two like atoms of a non-metal or metalloid to those atoms.", "The remaining notes are on the crystal's structure and ground state.", "r²SCAN+rVV10 puts Cu's and Ag's filled d levels too high, so such a compound's gap is typically 1 to 2 eV too narrow, and can close."], "values": {"mean_charges_e": {"Cs": 0.85, "Ag": 0.45, "Br": -0.65}, "charges_of_unlike_sites_e": {"Br1": -0.59, "Br2": -0.71}, "mean_basin_volumes_Å3": {"Cs": 39.2, "Ag": 21.2, "Br": 38.0}}, "structure": {"origin_choice": 2, "cell": {"a": 5.232, "c": 10.114}, "sites": [["Cs", "2c", 0.25, 0.25, 0.2875], ["Ag", "2c", 0.25, 0.25, 0.8975], ["Br", "2a", 0.75, 0.25, 0], ["Br", "2c", 0.25, 0.25, 0.6391]], "relaxed_in": "r²SCAN+rVV10", "starting_structure": "a calculated one from the Materials Project"}, "ground_state": {"method": "r²SCAN+rVV10", "program": "our DFT code", "energy_above_hull_meV_per_atom": 0, "magnetic_order": "none"}, "run_times": {"this_property": ["Our DFT code, r²SCAN+rVV10 single point with Bader charges (8 atoms, 150 k-points): 22 s on 4 vCPUs (AMD EPYC)."]}}